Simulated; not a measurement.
{"formula": "AgInO2", "space_group": "R-3m", "property": "relaxed structure and ground state", "method": {"name": "LDA", "program": "dft", "in_general": "The crystal is relaxed with density functional theory in a plane-wave PAW code, using LDA, the local density approximation, with spin. DFT starts from a learned potential's guess (PET-MAD or PET-OMat) where that lies near the starting structure, and from the starting structure too where the guess goes far. A few collinear magnetic orders are tried wherever a moment survives, and the relaxation keeps the starting symmetry unless such an order lowers it. All this is at 0 K, for perfectly ordered crystals, without zero-point energy, spin–orbit coupling, a Hubbard U or long-range dispersion forces.", "caveats": ["Its PAW files were made for PBE, and in tests two programs' LDA formation energies typically differed by 0.01 eV per atom, and by 0.02 in oxides."]}, "structure": {"cell": {"a": 3.243, "c": 18.607}, "sites": [["Ag", "3a", 0, 0, 0], ["In", "3b", 0, 0, 0.5], ["O", "6c", 0, 0, 0.1093]], "relaxed_in": "LDA", "starting_structure": "a measured one from the Crystallography Open Database", "before_relaxation": {"space_group": "R-3m", "cell": {"a": 3.277, "c": 18.878}, "sites": [["Ag", "3a", 0, 0, 0], ["In", "3b", 0, 0, 0.5], ["O", "6c", 0, 0, 0.11]]}}, "values": {"volume_Å3_per_atom": 14.13, "density_g_per_cm3": 7.48, "formation_energy_eV_per_atom": -1.25, "band_gap_eV": 0.37, "least_direct_gap_eV": 1.15, "magnetic_order": "none"}, "measured": ["Measured at an unlisted temperature: a = 3.277 Å and c = 18.878 Å (Köhler and Jansen, Journal of Solid State Chemistry, 1987; COD 1509397). The relaxed volume is 3.5% smaller. In the measured cell, the relaxed fractional coordinates put every atom within 0.02 Å of its measured place."], "notes_on_the_results": {"notes": ["Relaxed AgInO₂: space group R-3m, 4 atoms in the primitive cell, 14.13 Å³ per atom, 7.48 g/cm³", "Neighbours: Ag has 2 O at 2.03 Å (180° apart). In has 6 O at 2.16 Å [InO₆ octahedron, angles 82 to 98°]. O has 1 Ag at 2.03 Å and 3 In at 2.16 Å. The shortest Ag–Ag distance is 3.24 Å, In–In 3.24 Å and Ag–In 3.62 Å.", "Formation energy: −1.250 eV per atom, from fcc Ag (space group Fm-3m), tetragonal In (space group I4/mmm) and O₂ molecules.", "Magnetism: no moments. No lower state came from starting with parallel or opposed spins.", "Band gap (LDA): 0.37 eV, indirect, from the zone-boundary point k = (0, 0.5, 1) to Γ. The least direct gap is 1.15 eV, at Γ. Here k is in the reciprocal axes of the conventional cell."]}, "run_times": {"this_calculation": ["LDA single point, 6 runs: from 3 s (4 atoms, 196 k-points, spin-polarised) to 4 s (8 atoms, 128 k-points, spin-polarised, light settings) on 4 vCPUs (AMD EPYC), summing to 20 s.", "LDA relaxation (4 atoms, 432 k-points, 6 steps): 5 s on 4 vCPUs (AMD EPYC).", "LDA single point with band energies, 2 runs (4 atoms, 400 k-points): 3 s (bands at 25 k-points) and 5 s (bands at 277 k-points) on 4 vCPUs (AMD EPYC).", "Together these used 2.2 vCPU-minutes."]}}